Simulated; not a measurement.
{"formula": "Na3Ce2PaS6", "space_group": "C2/m", "property": "magnetic ground state among collinear orders", "method": {"name": "r²SCAN", "program": "dft", "known_error": "On compounds of Ce, Yb and the actinides in our tests, it told rightly whether a magnet has a net moment or is an antiferromagnet in 29 of 41, and gave moments to 30 of 43 that have no magnetic order. Its competing phases and elements may have used any of our builds. Put on one zero, their energies agreed within 0.13 meV per atom in nine of ten, but about one magnetic run in fifty ended in another state."}, "notes": ["The moments are spins alone, and a site's is that within a sphere whose radius is about 0.4 of its atom's shortest bond.", "The values with spin–orbit coupling rest on a further run, with no atom moved and the spins started along c. All the others leave it out. A small change in Ce's spin doesn't show that the coupling matters little.", "The polarisation is averaged over about 0.1 eV.", "Few compounds of Pa have been made, so a missing competing phase is likelier than usual.", "r²SCAN leaves the 4f electron of trivalent Ce at the Fermi level, which can make an insulator a metal. A partly filled 4f shell has several states in r²SCAN, and a calculation can end in one that is up to 0.1 eV per atom above the lowest.", "A partly filled 5f shell has several states in r²SCAN, and a calculation can end in one that is up to 0.1 eV per atom above the lowest, with another gap and another ranking of the magnetic orders.", "The moments on protactinium are the spins alone, without the orbital moment, which opposes the spin and is usually as large or larger. The real moments on protactinium, and their order, may be quite different, or they may vanish.", "r²SCAN can give a metal moments that are too large, or that the real one lacks, and can choose the wrong order.", "The moment on Ce is the spin alone, without the orbital moment, which opposes the spin and is usually larger."], "caution": "Some of these results are doubtful; see the notes after them.", "values": {"magnetic_order": "ferromagnetic", "kind_of_order_is_decided_in_this_method": false, "net_moment_μB_per_formula_unit": 4.0, "magnetisation_T": 0.16, "site_moments_μB": {"Ce": 1.11, "Pa": 1.15}, "spin_polarisation_at_fermi_level_percent": 96, "with_spin_orbit": {"sizes_of_spin_moments_μB": {"Ce": 1.1, "Pa": 1.0}, "net_spin_moment_μB_per_formula_unit": 3.86}, "without_it_on_the_same_k_points": {"sizes_of_spin_moments_μB": {"Ce": 1.11, "Pa": 1.15}, "net_spin_moment_μB_per_formula_unit": 3.99}, "list_of_orders": [{"order": "spins opposed in none of the Pa–Pa pairs at 7.07 Å, all at 7.10 Å, half at 7.15 Å and none of the Ce–Pa pairs at 4.15 Å", "energy_meV_per_magnetic_atom": -40}, {"order": "spins opposed in none of the Pa–Pa pairs at 7.07 Å, all at 7.10 Å, half at 7.15 Å and all of the Ce–Pa pairs at 4.15 Å", "energy_meV_per_magnetic_atom": -30}, {"order": "spins opposed in all of the Pa–Pa pairs at 7.07 Å, none at 7.10 Å, all at 7.15 Å and all of the Ce–Pa pairs at 4.15 Å", "energy_meV_per_magnetic_atom": -17.1}, {"order": "parallel spins", "energy_meV_per_magnetic_atom": 0}]}, "structure": {"cell": {"a": 7.137, "b": 12.375, "c": 7.058, "beta": 109.64}, "sites": [["Na", "2a", 0, 0, 0], ["Na", "4g", 0, 0.3328, 0], ["Ce", "4h", 0, 0.1653, 0.5], ["Pa", "2d", 0, 0.5, 0.5], ["S", "4i", 0.2571, 0, 0.7363], ["S", "8j", 0.2396, 0.3379, 0.7364]], "relaxed_in": "r²SCAN", "starting_structure": "a calculated one from the Alexandria database"}, "ground_state": {"method": "r²SCAN", "program": "dft", "energy_above_hull_meV_per_atom": 32}, "notes_on_the_results": {"notes": ["By their coarse meshes of k-points, the list's energies can be several meV off.", "The magnetic order is undecided, since the states that were compared may fill their orbitals differently. The values are for the one that ends lowest.", "This is the lowest state found from 14 collinear starts. The list's distances and energies, per Ce or Pa atom, are from rougher runs with fewer k-points, on the structure relaxed from parallel spins. With the two compared states relaxed and with the full k-points, the best other state lies 8.5 meV per Ce or Pa atom higher. The list leaves out further states, from −2.3 up.", "The rougher runs and the final ones disagree by far more than their k-points explain, so they probably reached different fillings of the orbitals. So the differences from parallel spins in the list aren't couplings of the spins, and the order is in doubt.", "The minority spin has a gap of 3.17 eV, with the Fermi level within 0.05 eV of its upper edge. r²SCAN puts the filled 5f levels of protactinium too high and the empty ones too low, which can close a gap, and then makes its magnetic order and spin polarisation unreliable.", "Spin–orbit coupling takes the ground state's density of states at the Fermi level from 0.50 to 0.72 per eV per atom. So large a change may come from a sharp peak, and is then unreliable."]}}